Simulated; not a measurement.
{"formula": "PdPt2AgB", "space_group": "P4/mmm", "property": "orbital make-up of the electronic states", "method": {"name": "r²SCAN, with Löwdin's projections of the states", "program": "our DFT code", "known_error": "In our tests on 61 crystals, our DFT code and VASP agreed within 0.05 eV on a centre and 1 point on a share nine times in ten, but another choice of orbitals often changes a share by 10 to 60% of itself, and typically moves a centre by 0.1 eV, or by 0.3 for an early metal's d and 0.7 for a metal's p."}, "notes": ["Our DFT code projects the states on free atoms' orbitals, made orthogonal by Löwdin's method, and our own script averages over energy, so counts and shares are approximate.", "A shell's centre is the mean energy of the middle 80% of its filled states, over all its element's atoms, and its marks are the means around their 10% and 90% points. Its count includes its share of the bonds, so a formally empty shell has one too.", "Energies are from the Fermi level, and states are counted down to −12 eV, or −17 for B 2p. A shell may have gaps between its marks, so its centre is a mean and needn't be a level. Weight in a distant band can pull a mark far out, and the centre too.", "Densities of states are of both spins, and are converged to about 5%, except beside narrow peaks and in dips. Those at the Fermi level are averaged over about 0.1 eV, so beside a steep edge they take in its tail.", "The rest of the states lies in shells that aren't named, such as most elements' outer s, or in no orbital, as between the atoms. Most metals' empty p shells aren't projected on, so their neighbours' counts and shares take in part of that weight.", "These states are calculated without spin–orbit coupling, which would split Pt 5d."], "values": {"filled_shells": {"Pd 4d": {"electrons_per_atom": 9.3, "centre_eV": -2.85, "lower_mark_eV": -5.5, "upper_mark_eV": -1.1}, "Pt 5d": {"electrons_per_atom": 9.0, "centre_eV": -3.29, "lower_mark_eV": -6.1, "upper_mark_eV": -1.1}, "Ag 4d": {"electrons_per_atom": 9.9, "centre_eV": -3.74, "lower_mark_eV": -5.0, "upper_mark_eV": -1.8}, "B 2p": {"electrons_per_atom": 2.5, "centre_eV": -5.35, "lower_mark_eV": -7.6, "upper_mark_eV": -1.6}}, "states_at_the_fermi_level_per_eV_per_atom": 0.11, "mean_states_per_eV_per_atom_in_ranges_from_the_fermi_level": {"−1.5 to 0 eV": 0.9, "−0.3 to 0 eV": 0.13, "0 to 0.3 eV": 0.11, "0 to 1.5 eV": 0.31}, "shares_at_the_fermi_level_percent": {"Pt 5d": 30, "Pd 4d": 26, "B 2p": 13, "Ag 4d": 3, "the rest": 29}, "states_at_the_fermi_level_per_eV_per_atom_of_its_element": {"Pd 4d": 0.14, "Pt 5d": 0.079, "Ag 4d": 0.014, "B 2p": 0.069}}, "structure": {"cell": {"a": 4.143, "c": 4.245}, "sites": [["Pd", "1a", 0, 0, 0], ["Pt", "2e", 0, 0.5, 0.5], ["Ag", "1c", 0.5, 0.5, 0], ["B", "1b", 0, 0, 0.5]], "relaxed_in": "r²SCAN", "starting_structure": "a calculated one from the Alexandria database"}, "ground_state": {"method": "r²SCAN", "program": "our DFT code", "energy_above_hull_meV_per_atom": 75, "magnetic_order": "none"}, "notes_on_the_results": {"notes": ["Within 1.5 eV of the Fermi level the density of states, per eV and atom and averaged over about 0.1 eV, is highest (1.87) at −1.35 eV. Within 1.5 eV of the Fermi level it is lowest (0.078) at +0.05 eV."]}, "run_times": {"this_property": ["Our DFT code, r²SCAN single point with density of states (5 atoms, 9×9×9 k-mesh, 16×16×16 k-mesh for the density of states): 63 s on 4 vCPUs (Intel Xeon)."]}}